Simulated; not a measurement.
{"material": "amorphous Al₀.₇Ta₀.₃O₁.₃₁N₀.₃₃ on GaN", "family": "amorphous insulators on GaN and silicon carbide", "design": {"channel": "GaN", "host": "Al", "guest": "Ta", "share": 0.3, "nitrogen": 0.2}, "what": "one cell of amorphous Al₀.₇Ta₀.₃O₁.₃₁N₀.₃₃", "formula": "Al31Ta13N14O58", "method": "Quenched from the melt with the learned potential PET-MAD, which also gave the vibrations, and relaxed with its cell in r²SCAN (our DFT code). The gap with vibrations is from one snapshot, so its difference from the gap at rest is noisy. A gap is at Γ. It passes over one filled level for every 20 anions, and up to as many empty ones that are spread over fewer than ten atoms. The optical permittivity is from r²SCAN in VASP.", "check_against_measurements": {"summary": "Barriers for holes were compared with 18 photoemission values from three groups, mostly of simple oxides on GaN. A change of insulator within one group's values was 0.63 eV off, against 1.03 eV for predicting no change, but among the metal oxides alone it was hardly better than predicting no change. Barriers for electrons failed the same check (1.6 eV off, no better than no change), and oxynitrides, the interface's own dipole and the other properties are unchecked.", "properties": {"barrier for holes": {"bar": "missed, with an error in a change of 0.63 eV, where 0.5 was allowed and predicting no change gives 1.03", "least_change_taken_as_resolved": "0.65 eV"}}, "failed": {"barrier for electrons": "an error in a change of 1.63 eV, against a bar of 0.50 and 1.60 for predicting no change"}}, "known_limit": "Against 12 measured cases on GaN and SiC, ten of this method's conduction edges were within about 0.8 eV, as often high as low. MgO's was about 3 eV too low, and that of an oxide of Al and Ti 1.5 eV too high. So a change in the barrier for electrons between insulators was no better than predicting none.", "caveats": ["By our own rule, a cell is partly crystallised if its cations' strongest Bragg peak is over half a perfect crystal's. Glassy ones have 0.15 to 0.4 of it, and some lie between.", "The hybrid's gaps of these glasses can miss those of real films by about 2 eV either way. Silica's is 9.9 eV against a measured 8.9 (Afanas'ev and Stesmans, 2000), and MgO's barriers on GaN are 2.3 eV for holes and 0.1 for electrons, against a measured 1.2 and 2.8 (Supardan and colleagues, 2019)."], "quench_ps": 14.4, "partly_crystallised": false, "gap_ev": {"r2scan": 3.817, "hse06": 4.725, "dielectric_dependent_pbe0": 5.772, "dielectric_dependent_pbe0_with_vibrations": 5.4}, "cations": {"Al": {"anions_around": 4.29, "median_bond_angstrom": 1.815}, "Ta": {"anions_around": 5.462, "median_bond_angstrom": 1.981}}, "largest_force_left_ev_angstrom": 0.023, "structure_from_learned_potential": {"lattice_angstrom": [[11.436, 0.0, 0.0], [0.0, 11.436, 0.0], [0.0, 0.0, 11.436]], "sites_fractional": [["Al", 0.8408, 0.0505, 0.5067], ["O", 0.4785, 0.2236, 0.4653], ["O", 0.0166, 0.5963, 0.8546], ["O", 0.5839, 0.7349, 0.4526], ["O", 0.5966, 0.8663, 0.7688], ["O", 0.478, 0.4906, 0.4551], ["Al", 0.7634, 0.5794, 0.1425], ["Al", 0.6242, 0.512, 0.9193], ["O", 0.0079, 0.897, 0.5687], ["Ta", 0.5541, 0.601, 0.5435], ["N", 0.2561, 0.2159, 0.8855], ["O", 0.1998, 0.6717, 0.677], ["Ta", 0.3556, 0.3695, 0.8832], ["Ta", 0.6371, 0.1026, 0.992], ["O", 0.0359, 0.1568, 0.0084], ["O", 0.3847, 0.2675, 0.7071], ["O", 0.6495, 0.8355, 0.2793], ["Ta", 0.0562, 0.9805, 0.9888], ["O", 0.814, 0.1814, 0.0046], ["O", 0.2159, 0.8726, 0.5017], ["Al", 0.2901, 0.8602, 0.8848], ["Al", 0.2183, 0.8246, 0.6485], ["N", 0.282, 0.3905, 0.0273], ["O", 0.7205, 0.5959, 0.2855], ["Al", 0.9448, 0.3396, 0.3276], ["Al", 0.1264, 0.6944, 0.8139], ["O", 0.9982, 0.2189, 0.2392], ["N", 0.0329, 0.8091, 0.0168], ["O", 0.257, 0.4805, 0.5471], ["O", 0.6359, 0.204, 0.1332], ["O", 0.6273, 0.3469, 0.3544], ["O", 0.8288, 0.3507, 0.2032], ["O", 0.1602, 0.576, 0.1047], ["O", 0.223, 0.7804, 0.1949], ["Al", 0.3079, 0.5031, 0.1356], ["Al", 0.8354, 0.4866, 0.5258], ["O", 0.3728, 0.7544, 0.3502], ["O", 0.2304, 0.7217, 0.9243], ["O", 0.0505, 0.9981, 0.1667], ["Al", 0.3703, 0.7369, 0.1935], ["Al", 0.5555, 0.0852, 0.4712], ["O", 0.5484, 0.0834, 0.6272], ["Ta", 0.9833, 0.7192, 0.4736], ["O", 0.9735, 0.138, 0.5531], ["N", 0.4527, 0.6423, 0.6669], ["N", 0.7944, 0.9686, 0.6395], ["Al", 0.6945, 0.2832, 0.4755], ["Al", 0.1569, 0.2751, 0.0129], ["O", 0.8641, 0.8519, 0.1846], ["O", 0.4918, 0.9766, 0.4023], ["Al", 0.7154, 0.8493, 0.146], ["Al", 0.4873, 0.9228, 0.0394], ["Al", 0.6523, 0.0057, 0.7131], ["Ta", 0.6903, 0.7859, 0.9024], ["O", 0.7638, 0.5182, 0.8528], ["Al", 0.0363, 0.494, 0.1321], ["N", 0.744, 0.7168, 0.0527], ["O", 0.9235, 0.5732, 0.4389], ["Al", 0.9244, 0.2508, 0.0964], ["Al", 0.3066, 0.5626, 0.6648], ["Al", 0.1216, 0.1259, 0.2247], ["O", 0.8347, 0.3462, 0.4559], ["Al", 0.4734, 0.766, 0.7796], ["O", 0.4582, 0.8615, 0.175], ["O", 0.7115, 0.5652, 0.5759], ["O", 0.9181, 0.5938, 0.1218], ["O", 0.5178, 0.4066, 0.896], ["N", 0.657, 0.9312, 0.0216], ["O", 0.6336, 0.3217, 0.6082], ["N", 0.8243, 0.7629, 0.8112], ["N", 0.6867, 0.1049, 0.8342], ["O", 0.1631, 0.0761, 0.3647], ["N", 0.2199, 0.9783, 0.9591], ["O", 0.8404, 0.7819, 0.4251], ["O", 0.0269, 0.3659, 0.048], ["O", 0.4027, 0.6184, 0.112], ["Al", 0.7152, 0.7245, 0.364], ["N", 0.9394, 0.9943, 0.8531], ["Ta", 0.6364, 0.3524, 0.1888], ["Ta", 0.8838, 0.5839, 0.7641], ["Ta", 0.9178, 0.8856, 0.7231], ["O", 0.1412, 0.6426, 0.4237], ["O", 0.0485, 0.4498, 0.2782], ["Ta", 0.105, 0.0254, 0.5058], ["Ta", 0.1758, 0.4555, 0.4089], ["O", 0.9245, 0.0132, 0.3854], ["O", 0.6695, 0.4794, 0.07], ["O", 0.0502, 0.3477, 0.4637], ["O", 0.2953, 0.4987, 0.2937], ["O", 0.7101, 0.1286, 0.458], ["O", 0.2003, 0.0833, 0.6256], ["O", 0.1053, 0.8428, 0.7624], ["O", 0.9034, 0.233, 0.755], ["O", 0.3417, 0.8516, 0.7375], ["Al", 0.3089, 0.1095, 0.9986], ["Al", 0.2454, 0.1988, 0.7243], ["O", 0.5822, 0.6612, 0.8716], ["N", 0.9186, 0.4577, 0.6585], ["Ta", 0.4256, 0.3613, 0.3577], ["N", 0.4688, 0.3715, 0.2], ["Al", 0.16, 0.7243, 0.0658], ["O", 0.9464, 0.7025, 0.6403], ["Al", 0.5016, 0.8462, 0.3385], ["Al", 0.9071, 0.7431, 0.0757], ["Ta", 0.9871, 0.2996, 0.6318], ["Al", 0.2121, 0.7746, 0.3626], ["N", 0.4674, 0.0785, 0.0016], ["O", 0.4357, 0.8287, 0.9307], ["O", 0.0567, 0.8223, 0.3478], ["O", 0.2288, 0.1724, 0.1228], ["Al", 0.967, 0.9229, 0.2736], ["O", 0.2697, 0.3105, 0.3842], ["O", 0.2902, 0.4877, 0.795], ["Al", 0.8491, 0.1337, 0.857], ["Al", 0.5089, 0.2383, 0.6278], ["O", 0.1326, 0.2996, 0.6913]]}, "structure_after_r2scan": {"lattice_angstrom": [[11.235, 0.107, -0.047], [0.107, 11.466, -0.015], [-0.047, -0.015, 11.412]], "sites_fractional": [["Al", 0.8453, 0.0504, 0.5133], ["O", 0.4822, 0.231, 0.4693], ["O", 0.0277, 0.5724, 0.8591], ["O", 0.5867, 0.7543, 0.4598], ["O", 0.598, 0.8654, 0.7646], ["O", 0.4836, 0.5001, 0.4465], ["Al", 0.7549, 0.5853, 0.1472], ["Al", 0.6221, 0.5145, 0.9188], ["O", 0.0331, 0.8784, 0.5797], ["Ta", 0.555, 0.6132, 0.5362], ["N", 0.2515, 0.2174, 0.8836], ["O", 0.1927, 0.6689, 0.6755], ["Ta", 0.3506, 0.3704, 0.878], ["Ta", 0.633, 0.1019, 0.9879], ["O", 0.0309, 0.157, 0.0127], ["O", 0.3874, 0.2687, 0.7107], ["O", 0.649, 0.8511, 0.2829], ["Ta", 0.0539, 0.9769, 0.9982], ["O", 0.8068, 0.1856, 0.0078], ["O", 0.2244, 0.8728, 0.4922], ["Al", 0.2609, 0.8576, 0.867], ["Al", 0.1955, 0.8247, 0.6442], ["N", 0.2778, 0.392, 0.0203], ["O", 0.7134, 0.6085, 0.2904], ["Al", 0.9435, 0.3406, 0.3305], ["Al", 0.1695, 0.6178, 0.8234], ["O", 0.995, 0.2192, 0.2425], ["N", 0.031, 0.8097, 0.0271], ["O", 0.2658, 0.4712, 0.546], ["O", 0.6254, 0.2005, 0.1341], ["O", 0.6228, 0.3415, 0.3479], ["O", 0.8228, 0.3514, 0.204], ["O", 0.1618, 0.5715, 0.1032], ["O", 0.2268, 0.7743, 0.1938], ["Al", 0.322, 0.4941, 0.1376], ["Al", 0.8344, 0.4869, 0.5268], ["O", 0.382, 0.7529, 0.3455], ["O", 0.2294, 0.7138, 0.9245], ["O", 0.0512, 0.0004, 0.175], ["Al", 0.3778, 0.7329, 0.1882], ["Al", 0.552, 0.0879, 0.4679], ["O", 0.5511, 0.0811, 0.624], ["Ta", 0.9861, 0.7155, 0.478], ["O", 0.9735, 0.1382, 0.558], ["N", 0.4535, 0.6459, 0.6634], ["N", 0.8071, 0.9638, 0.6441], ["Al", 0.6924, 0.2813, 0.4734], ["Al", 0.1505, 0.2751, 0.0106], ["O", 0.8584, 0.8613, 0.186], ["O", 0.4781, 0.9924, 0.3889], ["Al", 0.7065, 0.8565, 0.145], ["Al", 0.476, 0.9233, 0.0261], ["Al", 0.6582, 0.0025, 0.7118], ["Ta", 0.6891, 0.7829, 0.9013], ["O", 0.7654, 0.5196, 0.8559], ["Al", 0.0347, 0.4955, 0.1322], ["N", 0.7368, 0.7215, 0.0582], ["O", 0.925, 0.5714, 0.4407], ["Al", 0.9208, 0.2517, 0.0984], ["Al", 0.311, 0.5674, 0.6518], ["Al", 0.1239, 0.1292, 0.2256], ["O", 0.8306, 0.3494, 0.4522], ["Al", 0.4651, 0.7762, 0.7724], ["O", 0.4582, 0.8612, 0.1651], ["O", 0.7106, 0.5687, 0.5757], ["O", 0.913, 0.5956, 0.1266], ["O", 0.5136, 0.4088, 0.8941], ["N", 0.6504, 0.931, 0.0142], ["O", 0.6415, 0.3182, 0.6112], ["N", 0.8326, 0.7588, 0.8209], ["N", 0.6862, 0.1061, 0.8311], ["O", 0.1726, 0.0792, 0.3641], ["N", 0.2191, 0.976, 0.9662], ["O", 0.8446, 0.7882, 0.4278], ["O", 0.0213, 0.367, 0.0495], ["O", 0.4098, 0.6129, 0.1086], ["Al", 0.7148, 0.7384, 0.3672], ["N", 0.9315, 0.9921, 0.8661], ["Ta", 0.6363, 0.3501, 0.183], ["Ta", 0.8906, 0.5808, 0.7691], ["Ta", 0.9303, 0.8805, 0.7377], ["O", 0.1483, 0.6394, 0.4273], ["O", 0.0464, 0.4488, 0.2777], ["Ta", 0.1125, 0.0208, 0.4993], ["Ta", 0.1743, 0.4529, 0.4091], ["O", 0.9422, 0.0065, 0.3996], ["O", 0.6658, 0.4825, 0.0708], ["O", 0.0501, 0.3465, 0.4648], ["O", 0.2961, 0.5008, 0.2954], ["O", 0.7124, 0.1256, 0.4557], ["O", 0.2021, 0.0838, 0.6233], ["O", 0.1122, 0.8592, 0.7773], ["O", 0.914, 0.2328, 0.7663], ["O", 0.3304, 0.8505, 0.724], ["Al", 0.3035, 0.1095, 0.9966], ["Al", 0.247, 0.1966, 0.7221], ["O", 0.5787, 0.6614, 0.873], ["N", 0.9179, 0.4539, 0.6598], ["Ta", 0.4268, 0.3684, 0.3549], ["N", 0.4636, 0.3823, 0.1942], ["Al", 0.1605, 0.7194, 0.0653], ["O", 0.9437, 0.6956, 0.6439], ["Al", 0.4972, 0.859, 0.3326], ["Al", 0.9022, 0.7455, 0.0821], ["Ta", 0.9882, 0.2963, 0.6367], ["Al", 0.2169, 0.7703, 0.3592], ["N", 0.463, 0.0811, 0.9935], ["O", 0.4215, 0.8329, 0.9174], ["O", 0.0576, 0.8124, 0.3444], ["O", 0.2283, 0.1776, 0.1219], ["Al", 0.9688, 0.9195, 0.2769], ["O", 0.2701, 0.3102, 0.3761], ["O", 0.2779, 0.5026, 0.7929], ["Al", 0.8491, 0.1355, 0.8624], ["Al", 0.5148, 0.2377, 0.6314], ["O", 0.139, 0.3057, 0.6902]]}, "run_times": ["r²SCAN and HSE06 on the channel's crystal in our DFT code (4 atoms): 11 s on 16 vCPUs (Intel Xeon).", "melt, quench and vibrations of the glass with PET-MAD, 6 runs (116 atoms): 1,038 to 3,293 s each on 4 vCPUs (AMD EPYC, Intel Xeon).", "r²SCAN relaxation of the glass in our DFT code, 6 runs (116 atoms): 190 to 523 s each on 16 vCPUs (Intel Xeon).", "levels of the glass in our DFT code, once with HSE06 and twice with dielectric-dependent PBE0, 6 runs (116 atoms): 250 to 415 s each on 16 vCPUs (Intel Xeon).", "melt and quench of the insulator on the channel with PET-MAD, 10 runs (300 atoms): 1,375 to 2,218 s each on 16 vCPUs (AMD EPYC).", "r²SCAN relaxation of the stack in our DFT code, 10 runs (390 atoms): 388 to 850 s each on 16 vCPUs (Intel Xeon)."]}